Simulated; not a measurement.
{"formula": "CsCdP3O9", "space_group": "Pnma", "property": "point defect", "of": {"defect": "interstitial H"}, "method": {"name": "DD-RSH-CAM supercell at one k-point, with the atoms held where r²SCAN left them after a search in PBEsol, and corrected for its size", "program": "VASP 6.6.1, with our DFT code for the band gap and the permittivities, and pydefect 0.10.1 for the correction", "known_error": "Hydrogen's levels were 0.13 eV from measured ones on average in eight semiconductors, though in wide gaps it came out deep where a shallow state is also seen."}, "notes": ["Charges from +1 to −1 were calculated, in a supercell of 112 atoms whose images lie 12.2 Å apart. There, at one mean-value k-point, away from Γ, VASP relaxed eleven defect structures with PBEsol, and then, with r²SCAN, the best at each charge that the defect held. A relaxation stops, often at its first step in the second functional, once it is predicted to gain under 4 meV more in the first or 8 meV in the second, and that gain is counted. One that runs out of steps may have up to 50 meV left. The size correction (after Kumagai and Oba) uses a static permittivity of 5.2 to 6.8 by axis.", "VASP then ran DD-RSH-CAM on four of the defect's structures and on the perfect cell, with the atoms held. Those are the states that were stable in r²SCAN or might become so, and the hybrid hasn't tested any other charge. The valence-band top is the perfect cell's highest level, moved by r²SCAN's step from its k-point to the true top, and the gap of 9.6 eV is DD-RSH-CAM's by our DFT code. DD-RSH-CAM's share of exact exchange falls from 100% at short range to 42% at long range, which is the inverse of the crystal's electronic permittivity, and is half way between at 0.4 Å.", "Only its likeliest places were calculated, so a lower one may have been missed. Only the nearest neighbours are listed, so longer bonds may be left out.", "In our tests on nine oxides of Zn, Cd or main-group metals, DD-RSH-CAM's gap was always wider than the measured one, by 0.7 eV on average. So this gap may be too wide, and levels may lie nearer one edge or both than is given.", "The remaining notes are on the crystal's structure and ground state.", "The gap in r²SCAN is typically 20 to 30% too narrow, by our tests."], "caution": "Some of these results are doubtful; see the notes after them.", "values": {"host_band_gap_eV": 9.56, "stable_charges": [1, -1], "transition_levels": [{"charges": "+1/-1", "above_valence_band_eV": 6.15, "below_conduction_band_eV": 3.4}]}, "structure": {"cell": {"a": 9.622, "b": 7.533, "c": 12.69}, "sites": [["Cs", "4c", 0.1141, 0.25, 0.0838], ["Cd", "4c", 0.4857, 0.25, 0.7212], ["P", "4c", 0.2042, 0.25, 0.5412], ["P", "8d", 0.2479, 0.0517, 0.3506], ["O", "4c", 0.0966, 0.25, 0.6237], ["O", "4c", 0.293, 0.25, 0.3159], ["O", "4c", 0.3553, 0.25, 0.5681], ["O", "8d", 0.121, 0.049, 0.8679], ["O", "8d", 0.1431, 0.5143, 0.2744], ["O", "8d", 0.1735, 0.0852, 0.4624]], "relaxed_in": "r²SCAN", "starting_structure": "a measured one from the Crystallography Open Database"}, "ground_state": {"method": "r²SCAN", "program": "our DFT code", "energy_above_hull_meV_per_atom": 0, "magnetic_order": "none"}, "notes_on_the_results": {"notes": ["As the Fermi level rises through the gap, the defect's charge goes from +1 to −1. (+1/−1) lies 6.15 eV above the valence-band top and 3.40 eV below the conduction-band bottom. It takes more than one electron at once (negative U), and there the charge 0 lies 1.50 eV higher.", "Counting from the valence-band top, the study from r²SCAN's energies, in HSE06's gap of 6.4 eV, has (+1/−1) at 3.85 eV. That puts (+1/−1) 2.57 eV below HSE06's conduction-band bottom.", "At a charge of +1, it has 1 O at 1.07 Å. At a charge of −1, it has 1 P at 1.41 Å, and one P atom has moved 0.9 Å towards it.", "At a charge of −1, DD-RSH-CAM leaves a force of 1.6 eV/Å, net of any in the perfect cell, on an atom, so that state might gain up to some tenths of an eV by relaxing."]}, "run_times": {"this_property": ["Our DFT code, r²SCAN DFPT permittivity and Born charges with their ground state (56 atoms, 12 k-points, further k-points of its own for the field's response): 94 s on 16 vCPUs (Intel Xeon).", "Our DFT code, RPA@r²SCAN dielectric matrix at one q-point with its ground state (56 atoms, 1 k-point, 3,837 empty bands, 100 eV screening cutoff): 6.8 min on 16 vCPUs (Intel Xeon).", "Our DFT code, DD-RSH-CAM single point (56 atoms, 8 k-points): 5.3 min on 32 vCPUs (Intel Xeon).", "Our DFT code, DD-RSH-CAM's screened stand-in single point with band energies (56 atoms, 8 k-points, bands at 1 k-point): 7.4 min on 32 vCPUs (Intel Xeon).", "Our DFT code, r²SCAN single point (56 atoms, 12 k-points): 29 s on 4 vCPUs (AMD EPYC).", "Our DFT code, HSE06 single point with band energies (56 atoms, 8 k-points, bands at 1 k-point): 3.2 min on 32 vCPUs (AMD EPYC).", "Our DFT code, r²SCAN single point with band energies (56 atoms, 24 k-points, bands at 4 k-points): 18 s on 16 vCPUs (AMD EPYC).", "Our DFT code, r²SCAN DFPT Γ-point phonons, permittivity and Born charges with their ground state (56 atoms, 12 k-points, further k-points of its own for the field's response): 4.2 min on 16 vCPUs (AMD EPYC).", "pydefect, finite-size charge corrections, 20 runs: 2 to 6 s each on 4 vCPUs, summing to 61 s.", "Its runs, timed or not, include those on the perfect crystal, and the semilocal search for the defect's structures."]}}